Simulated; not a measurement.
{"formula": "HgCd2O3", "space_group": "R-3m", "property": "elastic stiffness", "method": {"name": "r²SCAN, from the stresses under strains of about 1% with the atoms relaxed, at 0 K", "program": "dft", "known_error": "In our tests of r²SCAN on semiconductors and insulators without moments, the bulk modulus was typically 6% from the measured one (167 crystals), and the shear modulus 4%, mostly too high (57)."}, "notes": ["The constants are the independent ones, in Voigt's notation, with x along a and y in the plane of a and b.", "The values leave out spin–orbit coupling.", "The remaining notes are on the crystal's structure and ground state.", "The gap of an oxide of Zn, Cd, In or tetravalent Sn in r²SCAN is often half the real one."], "structure": {"cell": {"a": 3.42, "c": 26.828}, "sites": [["Hg", "3a", 0, 0, 0], ["Cd", "6c", 0, 0, 0.216], ["O", "3b", 0, 0, 0.5], ["O", "6c", 0, 0, 0.0736]], "relaxed_in": "r²SCAN", "starting_structure": "a calculated one from the Alexandria database"}, "values": {"bulk_modulus_GPa": null, "shear_modulus_GPa": null, "young_modulus_GPa": null, "poisson_ratio": null, "elastically_stable": false, "elastic_constants_GPa": {"C11": 137, "C12": 76.2, "C13": 93.3, "C33": 262, "C44": -1.4, "C14": -2.2}, "density_g_per_cm3": 8.68}, "ground_state": {"method": "r²SCAN", "program": "dft", "energy_above_hull_meV_per_atom": 7, "magnetic_order": "none"}, "notes_on_the_results": {"notes": ["The crystal is mechanically unstable, and has no moduli: the strain ε₄ lowers its energy."]}, "run_times": {"this_property": ["r²SCAN relaxation in a fixed cell for the elastic constants, 5 runs (6 atoms, 20×20×20 k-mesh): from 1.7 min (3 steps) to 4.7 min (5 steps) on 16 vCPUs, summing to 13 min.", "r²SCAN single point for the elastic constants (6 atoms, 20×20×20 k-mesh): 8 s on 16 vCPUs (AMD EPYC).", "Together these used 3.5 vCPU-hours."]}}